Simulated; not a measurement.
{"formula": "KNa2ZnF5", "space_group": "Immm", "property": "spin–orbit splittings at the band edges", "method": {"name": "r²SCAN with spin–orbit coupling", "program": "dft", "known_error": "In our tests on 11 semiconductors with no atom heavier than tellurium, r²SCAN's split-off energies were typically 5% under the measured ones (in Carrier and Wei, arXiv:cond-mat/0403409), while its gaps are usually too narrow, and its spin splittings have had only one test against measurement (Sakano et al., arXiv:1205.3005)."}, "notes": ["The bands, and so the gap, were made self-consistent with spin–orbit coupling, with no atom moved.", "The crystal has an inversion, which with time reversal keeps every level twofold, so no band's spins are split.", "Coordinates of k are in the reciprocal axes of the conventional cell.", "The remaining notes are on the crystal's structure and ground state.", "The gap of a halide in r²SCAN is typically 25 to 35% too narrow, by our tests."], "structure": {"cell": {"a": 3.925, "b": 5.753, "c": 10.922}, "sites": [["K", "2a", 0, 0, 0], ["Na", "4j", 0.5, 0, 0.2868], ["Zn", "2c", 0.5, 0.5, 0], ["F", "2d", 0.5, 0, 0.5], ["F", "8l", 0, 0.2388, 0.3639]], "relaxed_in": "r²SCAN", "starting_structure": "a calculated one from the Alexandria database"}, "values": {"r²SCAN_gap_without_the_coupling_eV": 5.16, "r²SCAN_gap_with_the_coupling_eV": 5.15, "valence_top_at": "near k = (0.5, 0.5, 0.17)", "conduction_bottom_at": "Γ", "valence_spin_splitting_meV": 0, "valence_spin_splitting_coefficient_α_eV_Å": 0, "conduction_spin_splitting_meV": 0, "conduction_spin_splitting_coefficient_α_eV_Å": 0}, "ground_state": {"method": "r²SCAN", "program": "dft", "energy_above_hull_meV_per_atom": 44, "magnetic_order": "none"}, "notes_on_the_results": {"notes": ["Without the coupling, neither edge is a threefold level that lies clear of the other bands, so no split-off energy is given."]}, "run_times": {"this_property": ["r²SCAN+SOC single point with band energies (9 atoms, 80 k-points, with a search for the band edges over many further k-points): 10 s on 16 vCPUs (Intel Xeon)."]}}